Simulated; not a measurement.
{"formula": "Ni2IrSb", "space_group": "P4/mmm", "property": "Mössbauer parameters", "of": {"nucleus": "121Sb"}, "method": {"name": "r²SCAN", "program": "dft", "known_error": "In our tests its isomer shifts missed 16 measured ones by 0.5 mm/s on average, and its quadrupole couplings missed 83 measured ones of various elements, three of them Sb's, by 10% in the median."}, "notes": ["The parameters are for atoms at rest. Velocities are for the γ ray of 37.13 keV. The coupling is eQVzz, for the ground level's tabulated quadrupole moment Q of −543 mb (Stone, IAEA, INDC(NDS)-0833, 2021).", "The isomer shift is against InSb, from the density at the nucleus by a straight line that is fitted to the measured shifts of 16 sites. In our tests that line put InSb itself at +0.47 mm/s, and not at zero. How well it ranks similar crystals hasn't been tested.", "Spin–orbit coupling is left out, which can move the gradients at and beside Ir and Sb. In our tests it moved some heavy elements' by next to nothing, and Bi's in Bi₂Se₃ by over half."], "structure": {"cell": {"a": 3.825, "c": 3.728}, "sites": [["Ni", "2e", 0, 0.5, 0.5], ["Ir", "1a", 0, 0, 0], ["Sb", "1c", 0.5, 0.5, 0]], "relaxed_in": "r²SCAN", "starting_structure": "a calculated one from the Alexandria database"}, "values": {"sites": {"Sb": {"isomer_shift_mm_per_s": 2.99, "quadrupole_coupling_mm_per_s": -1.69, "Vzz_1e21_V_per_m2": 3.85, "asymmetry": 0, "Vzz_axis": "along c"}}}, "ground_state": {"method": "r²SCAN", "program": "dft", "energy_above_hull_meV_per_atom": 112, "magnetic_order": "none"}, "notes_on_the_results": {"notes": ["By Löwdin's projections, Sb's valence shell holds 1.59 s and 3.40 p electrons, of which the p orbital along the axis of Vzz holds 1.15 electrons, and the two across it 1.13 each on average. These counts move charge from anions to cations, so they compare only between sites with like neighbours, and to about 0.03 electron. In our tests an imbalance of under 0.2 electron followed the gradient poorly. In a few test crystals an s electron was worth about −19 mm/s of shift, and a p electron +1."]}, "run_times": {"this_property": ["r²SCAN single point with electric field gradients (4 atoms, 18,000 k-points): 17 s on 16 vCPUs (AMD EPYC).", "r²SCAN single point with electric field gradients (4 atoms, 6,750 k-points): 41 s on 4 vCPUs (Intel Xeon).", "r²SCAN single point (4 atoms, 3,744 k-points): 24 s on 4 vCPUs (AMD EPYC).", "Together these used 8.9 vCPU-minutes."]}}